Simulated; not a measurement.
{"formula": "Sc7Al3", "space_group": "Immm", "property": "plasma frequency and Fermi velocity", "method": {"name": "r²SCAN", "program": "The DFT code and BoltzTraP2 26.3.1", "known_error": "In our tests on 28 metals, its plasma frequencies missed the measured ones by 13% in the median and were mostly too high, most of all in the magnets Fe and FeSn, at 1.7 and 2.6 times the measured."}, "notes": ["BoltzTraP2 interpolated the bands from 408 irreducible k-points. The sums over the Fermi surface are at 300 K, without spin–orbit coupling. The plasma frequency is Drude's, unscreened. All electrons are taken to have one mean free path λ, which isn't calculated. Correlations that make electrons heavier are left out.", "These are the figures of the magnetic order that is given, and can change much with that order."], "caution": "The crystal's structure or ground state is in some doubt; see the notes after the results.", "values": {"plasma_frequency_eV": 2.13, "rms_fermi_velocity_1e5_m_per_s": 2.11, "resistivity_times_mean_free_path_1e-16_ohm_m2": 26.1, "lowest_plasma_frequency_eV": 1.78, "highest_plasma_frequency_eV": 2.4, "resistivity_times_mean_free_path_along_best_axis_1e-16_ohm_m2": 21.7, "resistivity_times_mean_free_path_along_worst_axis_1e-16_ohm_m2": 35.3, "spin_polarisation_of_current_percent": -10}, "structure": {"cell": {"a": 4.748, "b": 6.2, "c": 14.668}, "sites": [["Sc", "2a", 0, 0, 0], ["Sc", "4j", 0.5, 0, 0.2994], ["Sc", "8l", 0, 0.2466, 0.3901], ["Al", "2d", 0.5, 0, 0.5], ["Al", "4i", 0, 0, 0.1985]], "relaxed_in": "r²SCAN", "starting_structure": "a calculated one from the Alexandria database"}, "ground_state": {"method": "r²SCAN", "program": "dft", "energy_above_hull_meV_per_atom": 16, "magnetic_order": "ferromagnetic", "kind_of_order_is_decided_in_this_method": false}, "notes_on_the_results": {"notes": ["The plasma frequency is 2.40 eV along b, 2.17 along a and 1.78 along c, with a root mean square of 2.13.", "The resistivity times λ is 21.7 × 10⁻¹⁶ Ω m² along b, 24.7 along a and 35.3 along c, with a harmonic mean of 26.1.", "The mean plasma frequency is 1.43 eV for the majority spin and 1.58 eV for the minority spin, which add in squares. In these sums the two spins have 0.62 and 0.21 states per eV and atom, with root-mean-square velocities of 1.64 and 3.11 × 10⁵ m/s. With one relaxation time, the current's spin polarisation is 10%, in favour of the minority spin.", "The remaining notes are on the crystal's structure and ground state.", "The magnetic order is undecided, since the lowest states are too close to rank with confidence. DFT often gives a metal weak moments that the real one lacks, so this one's may not be real."]}, "run_times": {"this_property": ["r²SCAN single point with band energies, 5 runs (10 atoms, 480 k-points, spin-polarised): from 22 s (bands at 65 k-points) to 39 s (bands at 320 k-points) on 16 vCPUs (AMD EPYC), summing to 2.8 min.", "BoltzTraP2, band interpolation and Boltzmann transport, 3 runs (10 atoms, 14 bands): from 4 s (65 irreducible k-points) to 5 s (408 irreducible k-points) on 4 vCPUs (AMD EPYC), summing to 13 s.", "Together these used 45 vCPU-minutes."]}}